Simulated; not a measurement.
{"formula": "C9H12BrN3O4S", "space_group": "P-1", "property": "Bader charges", "method": {"name": "r²SCAN+rVV10, with Bader's analysis of the density", "program": "our DFT code", "known_error": "In our tests on over 100 crystals, our DFT code's and VASP's mean charges of an element differed by 0.01 e in the median, and by about 0.3 e at most, in perchlorates, where our DFT code's match a calculation with all the electrons."}, "notes": ["Sites are numbered by element in the order of the structure's list, and are given only where an element's atoms differ by 0.05 e or more.", "A Bader charge is not an oxidation state: in a salt it's usually smaller, and in an alloy it also counts how the atoms share the space.", "Our own script averages the atoms' charges, and gives any maximum of the density on a bond between two like atoms of a non-metal or metalloid to those atoms.", "The remaining notes are on the crystal's structure and ground state.", "In a crystal of molecules, the gap in r²SCAN+rVV10 was typically 35 to 45% narrower than by G₀W₀ in our tests."], "values": {"mean_charges_e": {"C": 0.5, "H": 0.09, "O": -1.28, "N": -1.34, "S": 3.65, "Br": -0.05}, "charges_of_unlike_sites_e": {"C1": 1.04, "C2": 0.35, "C3": 0.29, "C4": 0.49, "C5": 0.43, "C6": 0.28, "C7": 0.02, "C8": -0.09, "C9": 1.67, "H1": 0.07, "H2": 0.07, "H3": 0.18, "H4": 0.17, "H5": 0.08, "H6": 0.06, "H7": 0.05, "H8": 0.07, "H9": 0.05, "H10": 0.05, "H11": 0.08, "H12": 0.16, "O1": -1.37, "O2": -1.38, "O3": -1.15, "O4": -1.23, "N1": -1.42, "N2": -1.38, "N3": -1.22}, "mean_basin_volumes_Å3": {"C": 9.0, "H": 6.0, "O": 16.4, "N": 12.8, "S": 4.5, "Br": 32.0}}, "structure": {"cell": {"a": 6.293, "b": 9.404, "c": 10.718, "alpha": 91.22, "beta": 102.76, "gamma": 107.41}, "sites": [["C", "2i", 0.0429, 0.1571, 0.4104], ["C", "2i", 0.1039, 0.6565, 0.6308], ["C", "2i", 0.1614, 0.9625, 0.9052], ["C", "2i", 0.1769, 0.7316, 0.5312], ["C", "2i", 0.2304, 0.3367, 0.8343], ["C", "2i", 0.2634, 0.7365, 0.964], ["C", "2i", 0.3303, 0.693, 0.4667], ["C", "2i", 0.4295, 0.7558, 0.3736], ["C", "2i", 0.4225, 0.316, 0.6755], ["H", "2i", 0.0177, 1.0044, 0.8701], ["H", "2i", 0.0691, 0.3289, 0.7667], ["H", "2i", 0.1403, 0.082, 0.4013], ["H", "2i", 0.1395, 0.5614, 0.6744], ["H", "2i", 0.1921, 0.622, 0.9855], ["H", "2i", 0.1969, 0.2814, 0.9193], ["H", "2i", 0.2554, 1.0193, 1.0001], ["H", "2i", 0.2752, 0.9859, 0.8392], ["H", "2i", 0.3333, 0.4538, 0.8602], ["H", "2i", 0.3673, 0.7409, 0.8935], ["H", "2i", 0.3704, 0.8021, 0.0528], ["H", "2i", 0.3766, 0.5951, 0.499], ["O", "2i", 0.1744, 0.4505, 0.1741], ["O", "2i", 0.3118, 0.2281, 0.2137], ["O", "2i", 0.3568, 0.2585, 0.7791], ["O", "2i", 0.3683, 0.4202, 0.6284], ["N", "2i", 0.0385, 0.2732, 0.3328], ["N", "2i", 0.0782, 0.8017, 0.919], ["N", "2i", 0.0817, 0.8465, 0.5072], ["S", "2i", 0.1341, 0.2965, 0.1956], ["Br", "2i", 0.3875, 0.9306, 0.3012]], "relaxed_in": "r²SCAN+rVV10", "starting_structure": "a measured one from the Crystallography Open Database"}, "ground_state": {"method": "r²SCAN+rVV10", "program": "our DFT code", "energy_above_hull_meV_per_atom": 321, "magnetic_order": "none"}, "notes_on_the_results": {"notes": ["The remaining notes are on the crystal's structure and ground state.", "Its volume ends 7% smaller than in the measured structure from which it began. The calculation leaves out thermal and zero-point expansion."]}, "run_times": {"this_property": ["Our DFT code, r²SCAN+rVV10 single point with Bader charges (60 atoms, 72 k-points): 33 s on 16 vCPUs (AMD EPYC)."]}}